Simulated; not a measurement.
{"formula": "Cs3Au3As2", "space_group": "R-3m", "property": "band gap", "method": {"name": "HSE06, without phonons or spin–orbit coupling, but for the values that name the coupling", "program": "dft", "known_error": "In our tests on 150 semiconductors to which it gave 1 to 4 eV, HSE06 missed the measured gap by 0.3 eV on average, and was up to about 1 eV too narrow in ionic ones."}, "notes": ["The change that spin–orbit coupling makes to the gap is from HSE06 made self-consistent with it.", "In our tests on 16 gaps under 4 eV, HSE06 with the coupling was 0.2 eV narrower than measured on average, and it can be 1 eV narrower in an ionic crystal.", "Coordinates of k are in the reciprocal axes of the conventional cell."], "values": {"band_gap_eV": 1.85, "gap_type": "indirect", "valence_top_at": "zone-boundary point k = (0, 0.5, 1)", "conduction_bottom_at": "zone-boundary point k = (0, 0, 1.5)", "least_direct_gap_eV": 1.95, "least_direct_gap_at": "zone-boundary point k = (0, 0.5, 1)", "band_gap_with_spin_orbit_eV": 1.75, "least_direct_gap_with_spin_orbit_eV": 1.92}, "structure": {"cell": {"a": 6.515, "c": 21.094}, "sites": [["Cs", "3a", 0, 0, 0], ["Cs", "6c", 0, 0, 0.413], ["Au", "9d", 0.5, 0, 0.5], ["As", "6c", 0, 0, 0.2443]], "relaxed_in": "r²SCAN+rVV10", "starting_structure": "a calculated one, made by putting other elements into a structure from the Materials Project or the Crystallography Open Database and relaxing it with the learned potential PET-OMat"}, "ground_state": {"method": "r²SCAN+rVV10", "program": "dft", "energy_above_hull_meV_per_atom": 0, "band_gap_eV": 1.54, "band_gap_with_spin_orbit_eV": 1.43, "magnetic_order": "none"}, "run_times": {"this_property": ["HSE06 single point with band energies, 2 runs (8 atoms): 11 s (16 k-points, bands at 1 k-point) and 20 s (50 k-points, bands at 2 k-points) on 16 vCPUs.", "HSE06+SOC single point with band energies (8 atoms, 16 k-points, bands at 1 k-point): 47 s on 16 vCPUs (AMD EPYC).", "Together these used 21 vCPU-minutes."]}}